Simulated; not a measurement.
{"formula": "Ti6Nb5Au", "space_group": "Immm", "property": "relaxed structure and formation energy", "method": {"name": "r²SCAN", "program": "our DFT code", "known_error": "On alloys and other crystals with few anions or none in our tests, it missed measured formation enthalpies by 0.05 eV per atom and volumes by 1.5% on average. Its competing phases and elements may have used any of our builds. Put on one zero, their energies agreed within 0.13 meV per atom in nine of ten, but about one magnetic run in fifty ended in another state."}, "notes": ["A learned potential took the relaxation's first steps, and DFT finished it. No distortion of lower symmetry was looked for, except any that an order of spins or orbitals brings, so the crystal may be unstable against one.", "The values with spin–orbit coupling rest on a further run, with no atom moved and the spins started along c. All the others leave it out. In our tests on six compounds, our DFT code and VASP differed by 0.01 eV per atom on average in the coupling's effect on the formation energy.", "The hull is built from a list of measured and predicted phases of these elements, in the same method. Most of those were relaxed by a learned potential and then loosely by DFT, which in a few left the potential's cell as it was.", "In our tests the cohesive energies of 22 transition metals missed by 0.4 eV per atom on average, and a compound carries its elements' errors in proportion.", "The states at the Fermi level are averaged over about 0.1 eV.", "A label such as Ti1 counts that element's sites, in the structure's order.", "The formation energy is relative to ω-Ti (lower in r²SCAN than its usual form), bcc Nb and fcc Au.", "Our list of phases has no other structure of this formula, so none was compared.", "r²SCAN can give a metal moments that are too large, or that the real one lacks, and can choose the wrong order."], "caution": "Some of these results are doubtful; see the notes after them.", "structure": {"cell": {"a": 4.599, "b": 6.538, "c": 13.758}, "sites": [["Ti", "4g", 0, 0.2467, 0], ["Ti", "8l", 0, 0.2514, 0.3325], ["Nb", "2b", 0, 0.5, 0.5], ["Nb", "4i", 0, 0, 0.1649], ["Nb", "4j", 0.5, 0, 0.3297], ["Au", "2c", 0.5, 0.5, 0]], "relaxed_in": "r²SCAN", "before_relaxation": {"source": "a calculated one from the Alexandria database", "space_group": "Immm", "cell": {"a": 4.647, "b": 6.542, "c": 13.627}, "sites": [["Ti", "4g", 0, 0.2499, 0], ["Ti", "8l", 0, 0.2521, 0.3309], ["Nb", "2b", 0, 0.5, 0.5], ["Nb", "4i", 0, 0, 0.1621], ["Nb", "4j", 0.5, 0, 0.3307], ["Au", "2c", 0.5, 0.5, 0]]}}, "values": {"formation_energy_eV_per_atom": -0.041, "energy_above_hull_meV_per_atom": 88, "cohesive_energy_eV_per_atom": 5.35, "band_gap_eV": 0.0, "states_at_fermi_level_per_eV_per_atom": 1.38, "unenhanced_sommerfeld_coefficient_mJ_per_K2_per_mol_of_atoms": 3.25, "density_g_per_cm3": 7.62, "volume_Å3_per_atom": 17.23, "magnetic_order": "antiferromagnetic", "kind_of_order_is_decided_in_this_method": false, "net_moment_μB_per_formula_unit": 0.0, "formation_energy_with_spin_orbit_eV_per_atom": -0.052, "band_gap_with_spin_orbit_eV": 0.0, "states_at_fermi_level_with_spin_orbit_per_eV_per_atom": 1.38, "dimensions_of_bonding": 3, "is_polar": false, "nearest_neighbours_Å": {"Ti–Nb": 2.76, "Ti–Au": 2.83}, "neighbours": {"Ti1": "6 Nb (2 at 2.78, 2 at 2.81 and 2 at 2.87 Å), 2 Au at 2.83 Å and 6 Ti (1 at 3.23, 4 at 3.26 and 1 at 3.31 Å)", "Ti2": "7 Nb (1 at 2.76, 3 at 2.82 and 3 at 2.83 Å), 1 Au at 2.83 Å and 6 Ti at 3.23 to 3.29 Å", "Nb1": "8 Ti (4 at 2.81 and 4 at 2.82 Å), 4 Nb at 3.23 Å and 2 Au at 3.27 Å", "Nb2": "8 Ti (2 at 2.78, 4 at 2.82 and 2 at 2.83 Å) and 6 Nb (4 at 3.23 and 2 at 3.27 Å)", "Nb3": "8 Ti (2 at 2.76, 4 at 2.83 and 2 at 2.87 Å), 4 Nb (2 at 3.23 and 2 at 3.27 Å) and 2 Au at 3.28 Å", "Au": "8 Ti at 2.83 Å and 6 Nb (2 at 3.27 and 4 at 3.28 Å)"}, "lowest_mixture_of_other_formulas": [{"formula": "Nb", "share_of_atoms": 0.417}, {"formula": "Ti3Au", "space_group": "Pm-3n", "share_of_atoms": 0.333, "formation_energy_eV_per_atom": -0.387, "structure_is_from": "the Materials Project"}, {"formula": "Ti", "share_of_atoms": 0.25}], "energy_above_that_mixture_meV_per_atom": 88}, "notes_on_the_results": {"notes": ["The magnetic order is undecided, since the lowest states are too close to rank with confidence."]}, "run_times": {"relaxation_and_ground_state": ["The learned potential PET-MAD, first guess at the structure, which DFT may not use (12 atoms): 15 s on 4 vCPUs (AMD EPYC).", "Our DFT code, r²SCAN single point, 26 runs (12 atoms): from 20 s (160 k-points, light settings) to 79 s (160 k-points, spin-polarised, light settings) on 4 vCPUs (Intel Xeon), summing to 20 min.", "Our DFT code, r²SCAN single point, 2 runs (spin-polarised): 23 s (24 atoms, 80 k-points, light settings) and 40 s (12 atoms, 480 k-points) on 16 vCPUs.", "Our DFT code, r²SCAN relaxation, 3 runs (12 atoms, 192 k-points): from 21 s (10 steps) to 63 s (spin-polarised, 7 steps) on 16 vCPUs, summing to 1.9 min.", "Our DFT code, r²SCAN single point with band energies (12 atoms, 480 k-points, bands at 175 k-points, spin-polarised): 49 s on 16 vCPUs (AMD EPYC).", "Our DFT code, r²SCAN single point with density of states (12 atoms, 135 k-points, 1,080-point k-mesh for the density of states, spin-polarised): 61 s on 16 vCPUs (Intel Xeon).", "Our DFT code, r²SCAN+SOC single point with density of states (12 atoms, 135 k-points, 1,080-point k-mesh for the density of states): 4.7 min on 16 vCPUs (Intel Xeon).", "Together these used 3.9 vCPU-hours."]}}